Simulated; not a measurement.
{"formula": "Tl2BaCeSe4", "space_group": "P2/m", "property": "Bader charges", "method": {"name": "r²SCAN+rVV10, with Bader's analysis of the density", "program": "our DFT code", "known_error": "In our tests on over 100 crystals, our DFT code's and VASP's mean charges of an element differed by 0.01 e in the median, and by about 0.3 e at most, in perchlorates, where our DFT code's match a calculation with all the electrons."}, "notes": ["A Bader charge is not an oxidation state: in a salt it's usually smaller, and in an alloy it also counts how the atoms share the space.", "Our own script averages the atoms' charges, and gives any maximum of the density on a bond between two like atoms of a non-metal or metalloid to those atoms.", "The values leave out spin–orbit coupling.", "The remaining notes are on the crystal's structure and ground state.", "r²SCAN leaves the 4f electron of trivalent Ce at the Fermi level, which can make an insulator a metal. A partly filled 4f shell has several states in r²SCAN, and a calculation can end in one that is up to 0.1 eV per atom above the lowest.", "The ground state's two gaps alone don't show whether spin–orbit coupling has inverted the bands.", "With spin–orbit coupling a gap in r²SCAN+rVV10 is usually too narrow, unless the bands are inverted, so it needn't be nearer the real one than the gap without."], "caution": "The crystal's structure or ground state is in some doubt; see the notes after the results.", "structure": {"cell": {"a": 7.785, "b": 4.412, "c": 7.905, "beta": 108.72}, "sites": [["Tl", "1a", 0, 0, 0], ["Tl", "1e", 0.5, 0.5, 0], ["Ba", "1f", 0, 0.5, 0.5], ["Ce", "1g", 0.5, 0, 0.5], ["Se", "2m", 0.2782, 0, 0.7206], ["Se", "2n", 0.289, 0.5, 0.2867]], "relaxed_in": "r²SCAN+rVV10", "starting_structure": "a calculated one from the Alexandria database"}, "values": {"mean_charges_e": {"Tl": 0.56, "Ba": 1.41, "Ce": 1.84, "Se": -1.09}, "mean_basin_volumes_Å3": {"Tl": 32.7, "Ba": 27.2, "Ce": 20.4, "Se": 36.1}}, "ground_state": {"method": "r²SCAN+rVV10", "program": "our DFT code", "energy_above_hull_meV_per_atom": 53, "magnetic_order": "none"}, "notes_on_the_results": {"notes": ["The remaining notes are on the crystal's structure and ground state.", "In r²SCAN+rVV10, a gap as narrow as this crystal's is often half the real one, or less.", "Its Ce comes out tetravalent, with no moment, which is doubtful in a compound without N, O, F or Cl: in our tests Ce was trivalent in all 30 such compounds that had a gap and a measured structure, though most of their formulas ask for that. So the real crystal, if it exists, may have moments on Ce, and then a narrower gap or none, whatever the method's usual error."]}, "run_times": {"this_property": ["Our DFT code, r²SCAN+rVV10 single point with Bader charges (8 atoms, 144 k-points): 96 s on 4 vCPUs (Intel Xeon)."]}}